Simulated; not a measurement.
{"formula": "Li2Ca3MgSi2N6", "space_group": "C2/m", "property": "electric field gradients and quadrupole couplings", "method": {"name": "r²SCAN", "program": "dft", "known_error": "In our tests on 74 crystals, 83 quadrupole couplings of various elements lay typically 10% from the measured ones, and within 25% four times in five, though small ones can be far off."}, "notes": ["The gradients are for atoms at rest. Vzz is the tensor's principal value of largest size. A coupling is the size of eQVzz/h, for the isotope's tabulated quadrupole moment Q (Stone, IAEA, INDC(NDS)-0833, 2021). A site's number counts its element's sites in the structure's order.", "The remaining notes are on the crystal's structure and ground state.", "The gap in r²SCAN is typically 20 to 30% too narrow, by our tests."], "caution": "Some of these results are doubtful; see the notes after them.", "structure": {"cell": {"a": 5.923, "b": 9.778, "c": 11.719, "beta": 99.65}, "sites": [["Li", "8j", 0.1744, 0.1755, 0.5594], ["Ca", "4g", 0, 0.1823, 0], ["Ca", "8j", 0.0509, 0.3232, 0.7464], ["Mg", "4i", 0.0644, 0, 0.722], ["Si", "4i", 0.3108, 0, 0.4366], ["Si", "4i", 0.3534, 0, 0.9187], ["N", "4i", 0.3394, 0, 0.0699], ["N", "4i", 0.3942, 0, 0.5916], ["N", "8j", 0.1571, 0.1441, 0.3825], ["N", "8j", 0.2341, 0.1444, 0.8512]], "relaxed_in": "r²SCAN", "starting_structure": "a calculated one from the Open Quantum Materials Database"}, "values": {"sites": {"Li": {"Vzz_1e21_V_per_m2": 0.132, "asymmetry": 0.83, "isotope": "7Li", "quadrupole_coupling_size_MHz": 0.128, "highest_NQR_line_MHz": 0.071}, "Ca1": {"Vzz_1e21_V_per_m2": -5.39, "asymmetry": 0.43, "isotope": "43Ca", "quadrupole_coupling_size_MHz": 5.31, "highest_NQR_line_MHz": 1.12}, "Ca2": {"Vzz_1e21_V_per_m2": 3.98, "asymmetry": 0.09, "isotope": "43Ca", "quadrupole_coupling_size_MHz": 3.93, "highest_NQR_line_MHz": 0.841}, "Mg": {"Vzz_1e21_V_per_m2": 4.28, "asymmetry": 0.13, "isotope": "25Mg", "quadrupole_coupling_size_MHz": 20.6, "highest_NQR_line_MHz": 6.16}, "Si1": {"Vzz_1e21_V_per_m2": 2.94, "asymmetry": 0.49}, "Si2": {"Vzz_1e21_V_per_m2": 2.89, "asymmetry": 0.72}, "N1": {"Vzz_1e21_V_per_m2": -1.64, "asymmetry": 0.31, "Vzz_axis": "along b", "isotope": "14N", "quadrupole_coupling_size_MHz": 0.811, "highest_NQR_line_MHz": 0.671}, "N2": {"Vzz_1e21_V_per_m2": -2.77, "asymmetry": 0.56, "Vzz_axis": "along b", "isotope": "14N", "quadrupole_coupling_size_MHz": 1.37, "highest_NQR_line_MHz": 1.22}, "N3": {"Vzz_1e21_V_per_m2": 1.11, "asymmetry": 0.99, "isotope": "14N", "quadrupole_coupling_size_MHz": 0.55, "highest_NQR_line_MHz": 0.549}, "N4": {"Vzz_1e21_V_per_m2": 0.98, "asymmetry": 0.43, "Vzz_axis": "at 73° to its shortest bond (to Si)", "isotope": "14N", "quadrupole_coupling_size_MHz": 0.486, "highest_NQR_line_MHz": 0.416}}}, "ground_state": {"method": "r²SCAN", "program": "dft", "energy_above_hull_meV_per_atom": 0, "magnetic_order": "none"}, "notes_on_the_results": {"notes": ["By Löwdin's projections, N1's p orbital along the axis of Vzz holds 1.56 electrons, and the two across it 1.47 each on average; N2's p orbital along the axis of Vzz holds 1.65 electrons, and the two across it 1.49 each on average; N3's p orbital along the axis of Vzz holds 1.49 electrons, and the two across it 1.61 each on average. These counts move charge from anions to cations, so they compare only between sites with like neighbours, and to about 0.03 electron. In our tests an imbalance of under 0.2 electron followed the gradient poorly.", "Where the asymmetry is near 1, Vzz's sign and axis say little."]}, "run_times": {"this_property": ["r²SCAN single point with electric field gradients (28 atoms, 147 k-points): 8 s on 16 vCPUs (Intel Xeon).", "r²SCAN single point (28 atoms, 147 k-points): 17 s on 16 vCPUs (Intel Xeon).", "Together these used 6.7 vCPU-minutes."]}}